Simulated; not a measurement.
{"formula": "In3Sn2Bi2", "space_group": "Immm", "property": "relaxed structure and formation energy", "method": {"name": "r²SCAN+rVV10", "program": "dft"}, "notes": ["DFT took every step of the relaxation. No distortion of lower symmetry was looked for, except any that an order of spins or orbitals brings, so the crystal may be unstable against one.", "The values with spin–orbit coupling rest on a further run, with no atom moved. All the others leave it out.", "The hull is built from a list of measured and predicted phases of these elements, in the same method. Most of those were relaxed by a learned potential and then loosely by DFT, which in a few left the potential's cell as it was.", "Without spin–orbit coupling, which lowers free atoms of Tl, Pb, Bi and Po, the cohesive energy is too high.", "The states at the Fermi level are averaged over about 0.1 eV.", "A label such as In1 counts that element's sites, in the structure's order.", "The formation energy is relative to fcc In, grey Sn and rhombohedral Bi.", "Our list of phases has no other structure of this formula, so none was compared."], "caution": "Some of these results are doubtful; see the notes after them.", "values": {"formation_energy_eV_per_atom": 0.088, "energy_above_hull_meV_per_atom": 111, "cohesive_energy_eV_per_atom": 2.76, "band_gap_eV": 0.0, "states_at_fermi_level_per_eV_per_atom": 0.53, "unenhanced_sommerfeld_coefficient_mJ_per_K2_per_mol_of_atoms": 1.25, "density_g_per_cm3": 8.35, "volume_Å3_per_atom": 28.39, "magnetic_order": "none", "formation_energy_with_spin_orbit_eV_per_atom": 0.091, "band_gap_with_spin_orbit_eV": 0.0, "states_at_fermi_level_with_spin_orbit_per_eV_per_atom": 0.54, "dimensions_of_bonding": 3, "is_polar": false, "nearest_neighbours_Å": {"Sn–Sn": 3.03, "Sn–Bi": 3.24, "In–In": 3.28}, "neighbours": {"In1": "2 In at 3.28 Å, 8 Sn at 3.50 Å and 4 Bi at 3.71 Å", "In2": "6 In (2 at 3.28 and 4 at 3.71 Å), 5 Bi (1 at 3.28 and 4 at 3.42 Å) and 2 Sn at 3.54 Å", "Sn": "3 Sn (1 at 3.03 and 2 at 3.28 Å), 2 Bi at 3.24 Å and 6 In (4 at 3.50 and 2 at 3.54 Å)", "Bi": "2 Sn at 3.24 Å, 2 Bi at 3.28 Å and 7 In (1 at 3.28, 4 at 3.42 and 2 at 3.71 Å)"}, "lowest_mixture_of_other_formulas": [{"formula": "InBi", "space_group": "F-43m", "share_of_atoms": 0.571, "formation_energy_eV_per_atom": -0.04, "structure_is_from": "the Materials Project"}, {"formula": "Sn", "share_of_atoms": 0.286}, {"formula": "In", "share_of_atoms": 0.143}], "energy_above_that_mixture_meV_per_atom": 111}, "structure": {"cell": {"a": 3.278, "b": 5.383, "c": 22.522}, "sites": [["In", "2a", 0, 0, 0], ["In", "4j", 0.5, 0, 0.2934], ["Sn", "4i", 0, 0, 0.4327], ["Bi", "4j", 0.5, 0, 0.1476]], "relaxed_in": "r²SCAN+rVV10", "before_relaxation": {"source": "a calculated one from the Alexandria database", "space_group": "Immm", "cell": {"a": 3.335, "b": 5.597, "c": 22.113}, "sites": [["In", "2a", 0, 0, 0], ["In", "4j", 0.5, 0, 0.2952], ["Sn", "4i", 0, 0, 0.43], ["Bi", "4j", 0.5, 0, 0.1457]]}}, "notes_on_the_results": {"notes": ["In a separate calculation of its elastic constants at 0 K, a strain lowered the structure's energy, so it came out mechanically unstable. These values are for it undistorted.", "Started from a learned potential's guess instead, DFT relaxes the crystal into another form, which isn't clearly lower.", "The InBi in the mixture lies 13 meV per atom below a measured form, which is in space group P4/nmm (COD 9008957).", "No lower state came from starting with parallel or opposed spins."], "on_the_method": {"known_error": "On compounds with a large volume per atom in our tests, it missed measured formation enthalpies by 0.06 eV per atom and volumes by 1.7% on average. Its competing phases and elements may have used any of our builds. Put on one zero, their energies agreed within 0.13 meV per atom in nine of ten, but about one magnetic run in fifty ended in another state."}}, "run_times": {"relaxation_and_ground_state": ["The learned potential PET-MAD, first guess at the structure, which DFT may not use (7 atoms): 13 s on 4 vCPUs (Intel Xeon).", "r²SCAN+rVV10 single point, 14 runs (7 atoms): from 8 s (48 k-points, spin-polarised) to 28 s (192 k-points, spin-polarised, light settings) on 4 vCPUs (AMD EPYC), summing to 3.3 min.", "r²SCAN+rVV10 single point, 8 runs (14 atoms, spin-polarised, light settings): from 12 s (120 k-points) to 17 s (144 k-points) on 16 vCPUs (AMD EPYC), summing to 1.8 min.", "r²SCAN+rVV10 relaxation, 4 runs (7 atoms): from 11 s (192 k-points, 7 steps) to 24 s (512 k-points, 6 steps) on 16 vCPUs (AMD EPYC), summing to 76 s.", "r²SCAN+rVV10 relaxation, 2 runs (7 atoms, 80 k-points): 9 s (4 steps) and 19 s (5 steps) on 4 vCPUs (AMD EPYC).", "r²SCAN+rVV10 single point with band energies (7 atoms, 240 k-points, bands at 176 k-points): 11 s on 16 vCPUs (AMD EPYC).", "r²SCAN+rVV10 single point with density of states (7 atoms, 120 k-points, 960-point k-mesh for the density of states): 6 s on 16 vCPUs (AMD EPYC).", "r²SCAN+rVV10+SOC single point with density of states (7 atoms, 120 k-points, 960-point k-mesh for the density of states): 27 s on 16 vCPUs (AMD EPYC).", "Together these used 76 vCPU-minutes."]}}